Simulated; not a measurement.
{"material": "NbPt₂ on BAs(001)", "family": "metallic compounds on III–V and II–VI semiconductors", "design": {"semiconductor": "BAs", "face": "(001)", "contact": "NbPt2"}, "name": "NbPt₂ on BAs(001)", "semiconductor": "BAs", "semiconductor_face": "(001)", "contact": "NbPt2", "contact_structure": "relaxed from COD 1523673", "contact_space_group": "Immm", "spin": "none, so any magnetic order is left out", "terminating_element": null, "segregated_element": null, "method": "Periodic cells of alternating semiconductor and contact, each with two interfaces and its own orientation of the contact, which takes the strain. The learned potential PET-MAD chose each cell's endings and arrangement. Our DFT code then relaxed all but the semiconductor's middle in r²SCAN (PAW, 480 eV). A barrier joins r²SCAN's Fermi level to the bulk's HSE06 band edges through the electrostatic potential in that middle, with spin–orbit coupling in the valence edge. It and the interface energy are means of the cell's two interfaces. The interface energy is against the bulk semiconductor and the strained contact, whose strain energy is the learned potential's, at the chemical potentials given, which are in the middle of any range that is left free, and against the pure element for any added atoms. That with no reservoir has each cell at the potentials that favour it least, of those that the two crystals allow. A relaxation has settled once its forces are under 0.12 eV/Å and the next step promises under 0.03 eV, or once they are under 0.35 eV/Å and two steps have gained under 0.03 eV.", "check_against_measurements": {"summary": "This method failed its comparison with measurements on such contacts. Against 47 published barriers of cleanly laid contacts on III–V crystals, nearly all pure metals and two on an antimony-covered face, it was 0.30 eV off (root mean square), and 0.19 eV too low on average. The difference between two contacts on one crystal was 0.22 eV off, which is worse than the 0.17 eV of predicting none, though the difference between two semiconductors under one metal did beat that. These compounds, the ordered alloys and interface energies are unchecked. So these values are this method's, and aren't known to be a real contact's.", "properties": {}}, "notes": ["arsenic's chemical potential is against its layers as r²SCAN relaxed them, which lie much further apart than in grey arsenic", "every interface is clean and at 0 K; the search lets the outer 3 to 4 Å of each crystal mix, which for a reactive metal can take up most or all of the contact, as that may be only 11 Å thick", "the search is short and can miss the lowest arrangement, and the barriers have no image lowering or band bending", "the k-mesh is shifted to leave out the zone's centre, so states at a band's very edge aren't sampled; a negative barrier means that the Fermi level lies in the band, and its size is rough", "VASP supplied the band edges' small steps from the k-mesh to the true extrema, and the spin–orbit shift"], "caution": "Some of these results are doubtful; see the notes after them.", "electron_barrier_eV": 1.4, "hole_barrier_eV": 0.37, "hse06_band_gap_eV": 1.76, "interface_energy_J_per_m2": 1.22, "interface_energy_with_no_reservoir_J_per_m2": 1.44, "values_are": "means over the cells", "cells_without_a_result": 0, "barrier_standard_error_eV": 0.07, "barrier_standard_error_is": "from the 0.14 eV by which such a contact's cells usually scatter", "chemical_potentials_against_the_elements_eV": {"B": -0.1, "As": -0.1, "Nb": -1.16, "Pt": -0.58}, "cells": [{"contact_face": "(001)", "contact_strains_percent": [4.4, -1.6], "area_angstrom2": 68.7, "formula": "As60B54Nb18Pt37", "electron_barrier_eV": 1.37, "hole_barrier_eV": 0.39, "interface_energy_J_per_m2": 1.3, "rough_electron_barriers_at_the_semiconductors_upper_and_lower_faces_from_the_field_in_its_middle_eV": [1.28, 1.46], "k_mesh": [4, 4, 1], "largest_force_eV_per_angstrom": 0.048, "relaxation_settled": true, "thickest_mixed_layer_angstrom": 0.0, "contact_atoms": 55, "contact_atoms_over_3.6_angstrom_from_the_semiconductors": 38, "structure_from_the_learned_potential": {"lattice_angstrom": [[6.769, 0.0, 0.0], [0.0, 10.154, 0.0], [-2.636, -3.285, 36.899]], "species": ["Pt", "Pt", "Pt", "Pt", "Pt", "Pt", "Nb", "Nb", "Nb", "Nb", "Nb", "Nb", "Pt", "Pt", "Pt", "Pt", "Pt", "Pt", "As", "As", "As", "As", "As", "As", "B", "B", "B", "B", "B", "B", "As", "As", "As", "As", "As", "As", "B", "B", "B", "B", "B", "B", "As", "As", "As", "As", "As", "As", "B", "B", "B", "B", "B", "B", "As", "As", "As", "As", "As", "As", "B", "B", "B", "B", "B", "B", "As", "As", "As", "As", "As", "As", "B", "B", "B", "B", "B", "B", "As", "As", "As", "As", "As", "As", "B", "B", "B", "B", "B", "B", "As", "As", "As", "As", "As", "As", "B", "B", "B", "B", "B", "B", "As", "As", "As", "As", "As", "As", "B", "B", "B", "B", "B", "B", "As", "As", "As", "As", "As", "As", "B", "B", "B", "B", "B", "B", "As", "As", "As", "As", "As", "As", "Pt", "Pt", "Pt", "Pt", "Pt", "Pt", "Pt", "Nb", "Nb", "Nb", "Nb", "Nb", "Nb", "Pt", "Pt", "Pt", "Pt", "Pt", "Pt", "Pt", "Pt", "Pt", "Pt", "Pt", "Pt", "Nb", "Nb", "Nb", "Nb", "Nb", "Nb", "Pt", "Pt", "Pt", "Pt", "Pt", "Pt"], "cartesian_positions_angstrom": [[1.737, 9.774, -16.135], [6.293, 6.426, -16.103], [6.253, 1.348, -16.106], [3.992, 3.052, -16.084], [3.99, 8.094, -16.054], [1.758, 4.742, -16.035], [6.285, 8.937, -14.793], [3.947, 0.522, -14.781], [6.294, 3.865, -14.737], [3.994, 5.597, -14.72], [1.725, 2.185, -14.708], [1.792, 7.245, -14.568], [6.127, 6.45, -13.413], [1.719, 9.85, -13.426], [4.116, 3.096, -13.366], [6.12, 1.258, -13.363], [4.143, 8.372, -13.239], [1.737, 4.687, -13.226], [1.739, 6.692, -11.62], [5.084, 10.088, -11.517], [1.668, 3.114, -11.29], [5.109, 6.278, -11.249], [5.003, 3.743, -11.218], [1.702, 0.506, -11.224], [3.344, 6.724, -10.251], [0.088, 6.696, -10.22], [3.45, 0.116, -10.209], [6.73, 0.01, -10.203], [6.74, 3.368, -10.124], [3.337, 3.407, -10.054], [3.395, 8.479, -9.094], [0.034, 8.436, -9.066], [6.694, 1.676, -8.945], [0.063, 5.067, -8.938], [3.32, 5.108, -8.919], [3.429, 1.714, -8.908], [5.089, 8.458, -7.854], [1.712, 8.455, -7.838], [5.079, 5.09, -7.783], [1.676, 1.684, -7.781], [5.072, 1.702, -7.701], [1.688, 5.08, -7.697], [5.078, 6.789, -6.604], [1.693, 10.136, -6.603], [5.079, 10.129, -6.589], [1.695, 6.795, -6.575], [1.689, 3.372, -6.556], [5.08, 3.406, -6.556], [3.383, -0.014, -5.395], [3.385, 3.384, -5.369], [3.39, 6.781, -5.39], [0.003, -0.015, -5.394], [-0.0, 3.389, -5.365], [-0.003, 6.789, -5.39], [3.387, 1.684, -4.19], [3.385, 5.084, -4.189], [3.385, 8.462, -4.186], [-0.0, 1.686, -4.19], [0.001, 5.089, -4.188], [-0.001, 8.465, -4.184], [5.077, 8.461, -2.992], [5.077, 1.692, -2.992], [5.077, 5.077, -2.992], [1.692, 8.461, -2.992], [1.692, 1.692, -2.992], [1.692, 5.077, -2.992], [5.077, 0.0, -1.795], [5.077, 3.384, -1.795], [5.077, 6.769, -1.795], [1.692, 0.0, -1.795], [1.692, 3.384, -1.795], [1.692, 6.769, -1.795], [0.0, 6.769, -0.598], [0.0, 0.0, -0.598], [0.0, 3.384, -0.598], [3.384, 6.769, -0.598], [3.384, 0.0, -0.598], [3.384, 3.384, -0.598], [0.0, 8.461, 0.598], [0.0, 1.692, 0.598], [0.0, 5.077, 0.598], [3.384, 8.461, 0.598], [3.384, 1.692, 0.598], [3.384, 5.077, 0.598], [1.692, 5.077, 1.795], [1.692, 8.461, 1.795], [1.692, 1.692, 1.795], [5.077, 5.077, 1.795], [5.077, 8.461, 1.795], [5.077, 1.692, 1.795], [1.692, 6.769, 2.992], [1.692, 0.0, 2.992], [1.692, 3.384, 2.992], [5.077, 6.769, 2.992], [5.077, 0.0, 2.992], [5.077, 3.384, 2.992], [3.398, 3.378, 4.186], [3.397, 6.768, 4.188], [3.397, -0.003, 4.181], [-0.014, 3.382, 4.19], [-0.014, 6.773, 4.193], [-0.013, -0.001, 4.189], [3.405, 5.072, 5.378], [3.412, 8.467, 5.381], [3.4, 1.681, 5.38], [-0.025, 5.078, 5.381], [-0.016, 8.469, 5.399], [-0.03, 1.686, 5.388], [1.69, 5.069, 6.506], [1.688, 1.683, 6.519], [1.713, 8.468, 6.532], [5.061, 1.682, 6.636], [5.072, 5.072, 6.636], [5.07, 8.471, 6.646], [1.675, 3.378, 7.668], [1.735, 6.758, 7.668], [1.693, 0.008, 7.719], [5.041, 3.367, 7.861], [5.088, 6.776, 7.864], [5.063, 0.008, 7.902], [0.052, 3.335, 8.928], [0.122, 6.77, 8.908], [3.254, 3.384, 8.968], [0.064, 0.006, 8.999], [3.327, 6.763, 8.989], [3.299, 0.033, 9.045], [0.207, 5.054, 10.017], [3.004, 8.456, 10.134], [0.335, 1.686, 10.178], [0.453, 8.448, 10.154], [2.918, 1.765, 10.222], [3.136, 5.06, 10.218], [5.161, 5.015, 11.575], [6.251, 7.363, 12.124], [1.355, 4.93, 12.237], [3.546, 2.882, 12.36], [5.953, 1.462, 12.365], [1.265, 9.769, 12.49], [3.635, 8.327, 12.443], [3.553, 0.622, 13.817], [1.36, 2.223, 13.782], [3.646, 5.641, 13.745], [1.459, 7.353, 13.838], [5.857, 3.909, 13.829], [5.83, 9.204, 13.918], [5.852, 1.473, 15.173], [5.891, 6.526, 15.027], [3.597, 3.156, 15.139], [1.362, 9.895, 15.24], [3.654, 8.188, 15.159], [1.35, 4.822, 15.032], [3.631, 0.601, 16.605], [3.617, 5.663, 16.553], [1.364, 2.304, 16.581], [5.876, 9.044, 16.641], [1.361, 7.346, 16.582], [5.882, 4.008, 16.594], [1.374, 9.906, 18.007], [1.368, 4.819, 17.972], [5.888, 1.451, 18.009], [3.618, 8.206, 18.003], [5.869, 6.512, 17.94], [3.631, 3.132, 17.983], [3.634, 0.603, 19.398], [3.609, 5.666, 19.356], [1.377, 2.295, 19.393], [5.881, 9.06, 19.417], [1.355, 7.35, 19.37], [5.889, 3.976, 19.388]]}, "structure_relaxed_in_r2scan": {"lattice_angstrom": [[6.769, 0.0, 0.0], [0.0, 10.154, 0.0], [-2.693, -3.217, 36.934]], "species": ["Pt", "Pt", "Pt", "Pt", "Pt", "Pt", "Nb", "Nb", "Nb", "Nb", "Nb", "Nb", "Pt", "Pt", "Pt", "Pt", "Pt", "Pt", "As", "As", "As", "As", "As", "As", "B", "B", "B", "B", "B", "B", "As", "As", "As", "As", "As", "As", "B", "B", "B", "B", "B", "B", "As", "As", "As", "As", "As", "As", "B", "B", "B", "B", "B", "B", "As", "As", "As", "As", "As", "As", "B", "B", "B", "B", "B", "B", "As", "As", "As", "As", "As", "As", "B", "B", "B", "B", "B", "B", "As", "As", "As", "As", "As", "As", "B", "B", "B", "B", "B", "B", "As", "As", "As", "As", "As", "As", "B", "B", "B", "B", "B", "B", "As", "As", "As", "As", "As", "As", "B", "B", "B", "B", "B", "B", "As", "As", "As", "As", "As", "As", "B", "B", "B", "B", "B", "B", "As", "As", "As", "As", "As", "As", "Pt", "Pt", "Pt", "Pt", "Pt", "Pt", "Pt", "Nb", "Nb", "Nb", "Nb", "Nb", "Nb", "Pt", "Pt", "Pt", "Pt", "Pt", "Pt", "Pt", "Pt", "Pt", "Pt", "Pt", "Pt", "Nb", "Nb", "Nb", "Nb", "Nb", "Nb", "Pt", "Pt", "Pt", "Pt", "Pt", "Pt"], "cartesian_positions_angstrom": [[1.806, 9.712, -16.162], [6.339, 6.388, -16.135], [6.293, 1.302, -16.137], [4.062, 2.997, -16.111], [4.074, 8.028, -16.082], [1.817, 4.68, -16.04], [6.329, 8.902, -14.852], [3.985, 0.488, -14.837], [6.331, 3.836, -14.765], [4.085, 5.525, -14.757], [1.765, 2.114, -14.731], [1.866, 7.183, -14.63], [6.214, 6.438, -13.435], [1.772, 9.77, -13.442], [4.171, 3.048, -13.393], [6.144, 1.143, -13.389], [4.252, 8.412, -13.243], [1.785, 4.637, -13.259], [1.691, 6.694, -11.633], [5.066, 10.112, -11.475], [1.654, 3.111, -11.292], [5.101, 6.337, -11.279], [4.991, 3.773, -11.24], [1.686, 0.487, -11.25], [3.329, 6.748, -10.277], [0.062, 6.703, -10.221], [3.421, 0.126, -10.201], [6.726, 0.011, -10.198], [6.723, 3.38, -10.143], [3.33, 3.413, -10.08], [3.38, 8.486, -9.092], [0.032, 8.439, -9.052], [6.685, 1.691, -8.951], [0.039, 5.068, -8.945], [3.302, 5.115, -8.942], [3.414, 1.729, -8.911], [5.079, 8.461, -7.856], [1.705, 8.46, -7.829], [5.062, 5.094, -7.793], [1.666, 1.697, -7.783], [5.062, 1.708, -7.708], [1.674, 5.086, -7.711], [5.07, 6.788, -6.609], [1.686, 10.146, -6.606], [5.071, 10.135, -6.594], [1.688, 6.794, -6.578], [1.681, 3.379, -6.561], [5.07, 3.41, -6.563], [3.378, -0.009, -5.396], [3.378, 3.388, -5.372], [3.384, 6.781, -5.39], [-0.003, -0.009, -5.396], [-0.007, 3.396, -5.37], [-0.009, 6.791, -5.391], [3.386, 1.688, -4.192], [3.382, 5.084, -4.189], [3.383, 8.463, -4.188], [-0.004, 1.69, -4.193], [-0.0, 5.09, -4.189], [-0.003, 8.468, -4.186], [5.077, 8.461, -2.992], [5.077, 1.692, -2.992], [5.077, 5.077, -2.992], [1.692, 8.461, -2.992], [1.692, 1.692, -2.992], [1.692, 5.077, -2.992], [5.077, 0.0, -1.795], [5.077, 3.384, -1.795], [5.077, 6.769, -1.795], [1.692, 0.0, -1.795], [1.692, 3.384, -1.795], [1.692, 6.769, -1.795], [0.0, 6.769, -0.598], [0.0, 0.0, -0.598], [0.0, 3.384, -0.598], [3.384, 6.769, -0.598], [3.384, 0.0, -0.598], [3.384, 3.384, -0.598], [0.0, 8.461, 0.598], [0.0, 1.692, 0.598], [0.0, 5.077, 0.598], [3.384, 8.461, 0.598], [3.384, 1.692, 0.598], [3.384, 5.077, 0.598], [1.692, 5.077, 1.795], [1.692, 8.461, 1.795], [1.692, 1.692, 1.795], [5.077, 5.077, 1.795], [5.077, 8.461, 1.795], [5.077, 1.692, 1.795], [1.692, 6.769, 2.992], [1.692, 0.0, 2.992], [1.692, 3.384, 2.992], [5.077, 6.769, 2.992], [5.077, 0.0, 2.992], [5.077, 3.384, 2.992], [3.396, 3.379, 4.187], [3.395, 6.77, 4.188], [3.395, -0.001, 4.181], [-0.014, 3.384, 4.191], [-0.014, 6.775, 4.194], [-0.012, 0.001, 4.194], [3.401, 5.074, 5.374], [3.404, 8.469, 5.38], [3.395, 1.68, 5.38], [-0.026, 5.079, 5.382], [-0.015, 8.468, 5.402], [-0.025, 1.69, 5.392], [1.69, 5.073, 6.51], [1.69, 1.686, 6.531], [1.711, 8.469, 6.541], [5.058, 1.682, 6.633], [5.066, 5.075, 6.63], [5.063, 8.474, 6.643], [1.68, 3.387, 7.682], [1.733, 6.756, 7.682], [1.688, 0.007, 7.733], [5.032, 3.372, 7.844], [5.076, 6.777, 7.853], [5.057, 0.007, 7.892], [0.041, 3.343, 8.921], [0.113, 6.784, 8.919], [3.263, 3.402, 8.99], [0.052, -0.0, 9.015], [3.323, 6.752, 9.01], [3.297, 0.034, 9.05], [0.186, 5.059, 10.012], [3.022, 8.452, 10.148], [0.308, 1.694, 10.182], [0.418, 8.431, 10.175], [2.921, 1.77, 10.219], [3.205, 5.068, 10.284], [5.238, 4.876, 11.597], [6.239, 7.327, 12.178], [1.353, 4.911, 12.206], [3.536, 2.81, 12.372], [6.004, 1.482, 12.4], [1.299, 9.774, 12.496], [3.638, 8.334, 12.462], [3.592, 0.612, 13.85], [1.39, 2.195, 13.83], [3.647, 5.654, 13.717], [1.486, 7.34, 13.847], [5.887, 3.919, 13.896], [5.867, 9.19, 13.937], [5.876, 1.462, 15.2], [5.904, 6.499, 15.048], [3.622, 3.155, 15.142], [1.382, 9.903, 15.264], [3.672, 8.191, 15.173], [1.367, 4.824, 15.035], [3.642, 0.617, 16.624], [3.62, 5.665, 16.56], [1.378, 2.318, 16.602], [5.893, 9.036, 16.643], [1.376, 7.345, 16.582], [5.895, 4.017, 16.619], [1.382, 9.913, 18.013], [1.372, 4.836, 17.993], [5.89, 1.455, 18.031], [3.63, 8.223, 18.008], [5.876, 6.517, 17.96], [3.635, 3.153, 17.989], [3.642, 0.626, 19.418], [3.617, 5.687, 19.364], [1.379, 2.295, 19.409], [5.884, 9.071, 19.437], [1.358, 7.364, 19.372], [5.903, 3.972, 19.416]]}}, {"contact_face": "(101)", "contact_strains_percent": [3.5, -6.8], "area_angstrom2": 68.7, "formula": "As54B48Nb20Pt40", "electron_barrier_eV": 1.4, "hole_barrier_eV": 0.36, "interface_energy_J_per_m2": 1.0, "k_mesh": [4, 4, 1], "largest_force_eV_per_angstrom": 0.109, "relaxation_settled": true, "thickest_mixed_layer_angstrom": 0.0, "contact_atoms": 60, "contact_atoms_over_3.6_angstrom_from_the_semiconductors": 42, "structure_from_the_learned_potential": {"lattice_angstrom": [[3.384, 6.769, 0.0], [-6.769, 6.769, 0.0], [-1.644, 2.342, 35.594]], "species": ["Pt", "Pt", "Pt", "Pt", "Pt", "Pt", "Pt", "Pt", "Nb", "Nb", "Nb", "Nb", "Pt", "Pt", "Pt", "Pt", "As", "As", "As", "As", "As", "As", "B", "B", "B", "B", "B", "B", "As", "As", "As", "As", "As", "As", "B", "B", "B", "B", "B", "B", "As", "As", "As", "As", "As", "As", "B", "B", "B", "B", "B", "B", "As", "As", "As", "As", "As", "As", "B", "B", "B", "B", "B", "B", "As", "As", "As", "As", "As", "As", "B", "B", "B", "B", "B", "B", "As", "As", "As", "As", "As", "As", "B", "B", "B", "B", "B", "B", "As", "As", "As", "As", "As", "As", "B", "B", "B", "B", "B", "B", "As", "As", "As", "As", "As", "As", "B", "B", "B", "B", "B", "B", "As", "As", "As", "As", "As", "As", "Pt", "Pt", "Pt", "Pt", "Nb", "Nb", "Nb", "Nb", "Pt", "Pt", "Pt", "Pt", "Pt", "Pt", "Pt", "Pt", "Nb", "Nb", "Nb", "Nb", "Pt", "Pt", "Pt", "Pt", "Pt", "Pt", "Pt", "Pt", "Nb", "Nb", "Nb", "Nb", "Pt", "Pt", "Pt", "Pt", "Pt", "Pt", "Pt", "Pt", "Nb", "Nb", "Nb", "Nb"], "cartesian_positions_angstrom": [[-0.689, 5.638, -13.569], [-4.074, 9.022, -13.569], [2.591, 7.299, -13.439], [-0.794, 10.684, -13.438], [-1.673, 3.028, -12.709], [-5.058, 6.412, -12.71], [1.845, 4.703, -12.588], [-1.54, 8.088, -12.588], [-2.75, 5.464, -11.69], [0.634, 2.08, -11.69], [0.649, 7.055, -11.522], [-2.736, 10.439, -11.522], [-0.333, 4.629, -10.963], [-3.718, 8.013, -10.963], [3.137, 6.47, -10.723], [-0.247, 9.855, -10.723], [-3.385, 5.043, -9.122], [-0.0, 1.659, -9.121], [-3.367, 11.529, -8.961], [0.017, 8.144, -8.96], [-0.002, 5.436, -8.823], [-3.387, 8.821, -8.823], [-5.038, 5.058, -7.828], [-1.653, 1.672, -7.828], [-5.132, 8.494, -7.777], [-1.748, 5.111, -7.778], [-1.665, 8.448, -7.748], [1.72, 5.062, -7.748], [-5.071, 6.767, -6.622], [-1.687, 3.383, -6.624], [-1.63, 10.162, -6.577], [1.753, 6.776, -6.578], [-1.754, 6.771, -6.549], [1.628, 3.386, -6.548], [-6.743, 6.772, -5.378], [-0.031, 3.39, -5.364], [0.006, 6.767, -5.406], [-3.357, 3.388, -5.378], [-3.414, 6.775, -5.364], [-3.379, 10.151, -5.408], [0.001, 1.694, -4.182], [-0.006, 5.083, -4.187], [0.007, 8.46, -4.194], [-3.384, 5.079, -4.182], [-3.39, 8.468, -4.187], [-3.378, 11.843, -4.195], [-5.077, 5.077, -2.992], [-5.077, 8.461, -2.992], [1.692, 5.077, -2.992], [-1.692, 1.692, -2.992], [-1.692, 5.077, -2.992], [-1.692, 8.461, -2.992], [-5.077, 6.769, -1.795], [-5.077, 10.154, -1.795], [1.692, 6.769, -1.795], [-1.692, 3.384, -1.795], [-1.692, 6.769, -1.795], [-1.692, 10.154, -1.795], [-3.384, 3.384, -0.598], [-3.384, 6.769, -0.598], [-3.384, 10.154, -0.598], [-6.769, 6.769, -0.598], [0.0, 3.384, -0.598], [0.0, 6.769, -0.598], [-3.384, 5.077, 0.598], [-3.384, 8.461, 0.598], [-3.384, 11.846, 0.598], [0.0, 1.692, 0.598], [0.0, 5.077, 0.598], [0.0, 8.461, 0.598], [-1.692, 1.692, 1.795], [-1.692, 5.077, 1.795], [-1.692, 8.461, 1.795], [-5.077, 5.077, 1.795], [-5.077, 8.461, 1.795], [1.692, 5.077, 1.795], [-1.692, 3.384, 2.992], [-1.692, 6.769, 2.992], [-1.692, 10.154, 2.992], [-5.077, 6.769, 2.992], [-5.077, 10.154, 2.992], [1.692, 6.769, 2.992], [-6.769, 6.765, 4.186], [0.002, 3.385, 4.187], [-0.004, 6.768, 4.189], [-3.384, 3.381, 4.186], [-3.383, 6.77, 4.187], [-3.388, 10.153, 4.189], [0.001, 1.69, 5.376], [-0.001, 5.078, 5.388], [-0.001, 8.46, 5.389], [-3.383, 5.074, 5.376], [-3.385, 8.462, 5.389], [-3.386, 11.844, 5.389], [-5.068, 5.07, 6.569], [-1.684, 1.686, 6.569], [-5.084, 8.449, 6.577], [-1.699, 5.065, 6.578], [-1.696, 8.473, 6.593], [1.688, 5.088, 6.593], [-1.695, 6.764, 7.762], [-5.08, 10.148, 7.762], [-5.088, 6.743, 7.771], [-1.704, 3.358, 7.771], [-1.682, 10.18, 7.802], [1.703, 6.796, 7.802], [-3.406, 6.762, 8.939], [-0.021, 3.378, 8.939], [-3.4, 10.176, 8.966], [-0.015, 6.791, 8.966], [0.029, 10.12, 9.014], [-3.356, 13.505, 9.014], [-3.288, 8.467, 10.084], [0.096, 5.083, 10.085], [-3.314, 5.086, 10.156], [0.071, 1.701, 10.156], [-3.562, 11.822, 10.311], [-0.177, 8.438, 10.311], [-1.595, 11.171, 11.748], [1.79, 7.786, 11.749], [-1.569, 5.546, 11.792], [-4.953, 8.93, 11.792], [-2.272, 8.428, 12.439], [1.111, 5.042, 12.44], [-5.885, 6.647, 12.772], [-2.501, 3.262, 12.773], [-0.17, 7.336, 13.582], [-3.554, 10.72, 13.582], [-0.097, 2.428, 13.651], [-3.482, 5.811, 13.652], [2.307, 6.507, 14.494], [-1.077, 9.891, 14.495], [-4.393, 8.228, 14.46], [-1.009, 4.844, 14.46], [-5.486, 5.633, 15.499], [-2.106, 7.352, 15.478], [-2.101, 2.249, 15.499], [1.279, 3.967, 15.478], [0.317, 1.412, 16.395], [-3.142, 9.857, 16.446], [-3.068, 4.796, 16.396], [0.242, 6.472, 16.446], [-0.676, 3.857, 17.347], [2.668, 5.57, 17.316], [-4.061, 7.241, 17.347], [-0.717, 8.955, 17.316], [-1.72, 11.498, 18.214], [-1.717, 6.382, 18.336], [1.665, 8.114, 18.214], [-5.101, 9.767, 18.336], [-6.146, 7.25, 19.222], [-2.718, 8.92, 19.244], [-2.762, 3.865, 19.222], [0.667, 5.535, 19.244], [-0.377, 2.918, 20.158], [-3.663, 11.401, 20.118], [-3.761, 6.302, 20.158], [-0.278, 8.017, 20.118], [-1.34, 10.505, 21.083], [-1.336, 5.46, 21.075], [2.045, 7.12, 21.083], [-4.72, 8.844, 21.075]]}, "structure_relaxed_in_r2scan": {"lattice_angstrom": [[3.384, 6.769, 0.0], [-6.769, 6.769, 0.0], [-1.637, 2.344, 35.594]], "species": ["Pt", "Pt", "Pt", "Pt", "Pt", "Pt", "Pt", "Pt", "Nb", "Nb", "Nb", "Nb", "Pt", "Pt", "Pt", "Pt", "As", "As", "As", "As", "As", "As", "B", "B", "B", "B", "B", "B", "As", "As", "As", "As", "As", "As", "B", "B", "B", "B", "B", "B", "As", "As", "As", "As", "As", "As", "B", "B", "B", "B", "B", "B", "As", "As", "As", "As", "As", "As", "B", "B", "B", "B", "B", "B", "As", "As", "As", "As", "As", "As", "B", "B", "B", "B", "B", "B", "As", "As", "As", "As", "As", "As", "B", "B", "B", "B", "B", "B", "As", "As", "As", "As", "As", "As", "B", "B", "B", "B", "B", "B", "As", "As", "As", "As", "As", "As", "B", "B", "B", "B", "B", "B", "As", "As", "As", "As", "As", "As", "Pt", "Pt", "Pt", "Pt", "Nb", "Nb", "Nb", "Nb", "Pt", "Pt", "Pt", "Pt", "Pt", "Pt", "Pt", "Pt", "Nb", "Nb", "Nb", "Nb", "Pt", "Pt", "Pt", "Pt", "Pt", "Pt", "Pt", "Pt", "Nb", "Nb", "Nb", "Nb", "Pt", "Pt", "Pt", "Pt", "Pt", "Pt", "Pt", "Pt", "Nb", "Nb", "Nb", "Nb"], "cartesian_positions_angstrom": [[-0.694, 5.65, -13.58], [-4.078, 9.034, -13.58], [2.577, 7.289, -13.439], [-0.807, 10.673, -13.439], [-1.68, 3.016, -12.696], [-5.065, 6.4, -12.696], [1.859, 4.728, -12.595], [-1.526, 8.113, -12.595], [-2.776, 5.496, -11.664], [0.609, 2.112, -11.664], [0.656, 7.11, -11.555], [-2.729, 10.494, -11.555], [-0.354, 4.687, -11.003], [-3.738, 8.072, -11.003], [3.123, 6.488, -10.717], [-0.262, 9.872, -10.717], [-3.367, 5.047, -9.095], [0.017, 1.662, -9.095], [-3.361, 11.545, -8.949], [0.024, 8.161, -8.949], [-0.008, 5.409, -8.832], [-3.393, 8.793, -8.832], [-5.037, 5.056, -7.824], [-1.652, 1.672, -7.824], [-5.13, 8.475, -7.774], [-1.746, 5.09, -7.774], [-1.669, 8.444, -7.758], [1.716, 5.059, -7.758], [-5.067, 6.759, -6.607], [-1.683, 3.374, -6.607], [-1.632, 10.155, -6.577], [1.752, 6.77, -6.577], [-1.753, 6.765, -6.549], [1.632, 3.381, -6.548], [-6.742, 6.766, -5.375], [-0.026, 3.385, -5.359], [0.004, 6.763, -5.406], [-3.357, 3.381, -5.375], [-3.41, 6.77, -5.359], [-3.38, 10.148, -5.406], [0.001, 1.688, -4.18], [-0.006, 5.081, -4.186], [0.006, 8.454, -4.193], [-3.383, 5.073, -4.18], [-3.39, 8.466, -4.186], [-3.378, 11.838, -4.193], [-5.077, 5.077, -2.992], [-5.077, 8.461, -2.992], [1.692, 5.077, -2.992], [-1.692, 1.692, -2.992], [-1.692, 5.077, -2.992], [-1.692, 8.461, -2.992], [-5.077, 6.769, -1.795], [-5.077, 10.154, -1.795], [1.692, 6.769, -1.795], [-1.692, 3.384, -1.795], [-1.692, 6.769, -1.795], [-1.692, 10.154, -1.795], [-3.384, 3.384, -0.598], [-3.384, 6.769, -0.598], [-3.384, 10.154, -0.598], [-6.769, 6.769, -0.598], [0.0, 3.384, -0.598], [0.0, 6.769, -0.598], [-3.384, 5.077, 0.598], [-3.384, 8.461, 0.598], [-3.384, 11.846, 0.598], [0.0, 1.692, 0.598], [0.0, 5.077, 0.598], [0.0, 8.461, 0.598], [-1.692, 1.692, 1.795], [-1.692, 5.077, 1.795], [-1.692, 8.461, 1.795], [-5.077, 5.077, 1.795], [-5.077, 8.461, 1.795], [1.692, 5.077, 1.795], [-1.692, 3.384, 2.992], [-1.692, 6.769, 2.992], [-1.692, 10.154, 2.992], [-5.077, 6.769, 2.992], [-5.077, 10.154, 2.992], [1.692, 6.769, 2.992], [-6.768, 6.764, 4.184], [0.001, 3.384, 4.185], [-0.003, 6.767, 4.186], [-3.383, 3.379, 4.184], [-3.383, 6.768, 4.185], [-3.387, 10.152, 4.186], [0.002, 1.687, 5.372], [0.0, 5.077, 5.383], [-0.003, 8.455, 5.384], [-3.382, 5.071, 5.372], [-3.384, 8.461, 5.383], [-3.388, 11.84, 5.384], [-5.07, 5.061, 6.561], [-1.685, 1.677, 6.561], [-5.08, 8.451, 6.57], [-1.696, 5.066, 6.569], [-1.697, 8.466, 6.588], [1.688, 5.082, 6.587], [-1.694, 6.762, 7.766], [-5.078, 10.146, 7.766], [-5.084, 6.741, 7.744], [-1.699, 3.356, 7.745], [-1.679, 10.164, 7.795], [1.705, 6.779, 7.795], [-3.413, 6.747, 8.938], [-0.029, 3.363, 8.939], [-3.399, 10.174, 8.976], [-0.014, 6.79, 8.976], [0.046, 10.11, 8.991], [-3.339, 13.495, 8.991], [-3.327, 8.444, 10.075], [0.057, 5.06, 10.076], [-3.31, 5.058, 10.129], [0.074, 1.674, 10.129], [-3.496, 11.841, 10.295], [-0.111, 8.457, 10.295], [-1.564, 11.161, 11.788], [1.82, 7.776, 11.788], [-1.592, 5.507, 11.8], [-4.975, 8.891, 11.8], [-2.28, 8.504, 12.447], [1.103, 5.117, 12.448], [-5.869, 6.623, 12.846], [-2.485, 3.238, 12.846], [-0.202, 7.378, 13.597], [-3.586, 10.763, 13.597], [-0.082, 2.419, 13.675], [-3.467, 5.801, 13.677], [2.28, 6.52, 14.527], [-1.105, 9.904, 14.528], [-4.362, 8.262, 14.441], [-0.978, 4.878, 14.441], [-5.484, 5.646, 15.532], [-2.105, 7.365, 15.488], [-2.099, 2.262, 15.531], [1.28, 3.981, 15.488], [0.327, 1.431, 16.39], [-3.168, 9.864, 16.474], [-3.057, 4.815, 16.39], [0.217, 6.48, 16.474], [-0.653, 3.878, 17.356], [2.657, 5.586, 17.319], [-4.038, 7.262, 17.357], [-0.728, 8.971, 17.319], [-1.715, 11.523, 18.195], [-1.72, 6.388, 18.355], [1.669, 8.139, 18.195], [-5.105, 9.773, 18.355], [-6.146, 7.261, 19.218], [-2.735, 8.918, 19.27], [-2.761, 3.877, 19.218], [0.649, 5.534, 19.27], [-0.366, 2.925, 20.178], [-3.66, 11.419, 20.112], [-3.751, 6.31, 20.178], [-0.275, 8.035, 20.112], [-1.335, 10.531, 21.05], [-1.342, 5.475, 21.085], [2.05, 7.146, 21.05], [-4.727, 8.86, 21.085]]}}, {"contact_face": "(112)", "contact_strains_percent": [4.1, -6.4], "area_angstrom2": 68.7, "formula": "As60B54Nb15Pt34", "electron_barrier_eV": 1.39, "hole_barrier_eV": 0.37, "interface_energy_J_per_m2": 1.25, "rough_electron_barriers_at_the_semiconductors_upper_and_lower_faces_from_the_field_in_its_middle_eV": [1.44, 1.33], "k_mesh": [4, 4, 1], "largest_force_eV_per_angstrom": 0.079, "relaxation_settled": true, "thickest_mixed_layer_angstrom": 0.0, "contact_atoms": 49, "contact_atoms_over_3.6_angstrom_from_the_semiconductors": 30, "structure_from_the_learned_potential": {"lattice_angstrom": [[-3.384, 6.769, 0.0], [-6.769, -6.769, 0.0], [0.177, 1.913, 35.314]], "species": ["Pt", "Pt", "Pt", "Pt", "Pt", "Nb", "Nb", "Nb", "Pt", "Pt", "Pt", "Pt", "Pt", "Pt", "As", "As", "As", "As", "As", "As", "B", "B", "B", "B", "B", "B", "As", "As", "As", "As", "As", "As", "B", "B", "B", "B", "B", "B", "As", "As", "As", "As", "As", "As", "B", "B", "B", "B", "B", "B", "As", "As", "As", "As", "As", "As", "B", "B", "B", "B", "B", "B", "As", "As", "As", "As", "As", "As", "B", "B", "B", "B", "B", "B", "As", "As", "As", "As", "As", "As", "B", "B", "B", "B", "B", "B", "As", "As", "As", "As", "As", "As", "B", "B", "B", "B", "B", "B", "As", "As", "As", "As", "As", "As", "B", "B", "B", "B", "B", "B", "As", "As", "As", "As", "As", "As", "B", "B", "B", "B", "B", "B", "As", "As", "As", "As", "As", "As", "Pt", "Pt", "Pt", "Pt", "Pt", "Nb", "Nb", "Nb", "Pt", "Pt", "Pt", "Pt", "Pt", "Pt", "Nb", "Nb", "Nb", "Pt", "Pt", "Pt", "Pt", "Pt", "Pt", "Nb", "Nb", "Nb", "Pt", "Pt", "Pt", "Pt", "Pt", "Pt", "Nb", "Nb", "Nb"], "cartesian_positions_angstrom": [[-6.499, -4.845, -15.614], [-4.382, 4.168, -15.513], [-5.589, -0.342, -15.373], [-2.872, -0.245, -14.791], [-6.957, 2.086, -14.709], [-6.696, -2.695, -14.243], [-3.596, 6.465, -14.203], [-4.553, 1.774, -13.71], [-2.481, 4.102, -13.618], [-7.687, -0.446, -13.581], [-5.286, 4.691, -13.043], [-1.709, 1.585, -13.084], [-5.609, -4.84, -13.048], [-4.665, -1.568, -13.058], [-1.718, -0.167, -11.426], [-5.039, 0.232, -11.419], [-1.724, 3.332, -11.372], [-5.06, -3.249, -11.345], [-8.478, 0.175, -11.34], [-5.048, 3.112, -11.292], [-3.408, 6.72, -10.203], [-6.778, -3.312, -10.191], [-3.377, 0.005, -10.177], [-6.758, 0.079, -10.2], [-6.765, 3.337, -10.146], [-3.37, 3.335, -10.129], [-6.784, -5.069, -9.015], [-3.379, -1.696, -8.994], [-6.78, -1.642, -8.998], [-3.383, 5.061, -8.975], [-3.352, 1.666, -8.937], [-6.78, 1.695, -8.929], [-5.08, -1.687, -7.796], [-8.462, -1.675, -7.78], [-1.693, -1.69, -7.78], [-5.102, -5.081, -7.775], [-1.67, 1.693, -7.76], [-5.068, 1.687, -7.76], [-5.088, -3.379, -6.591], [-8.45, -3.373, -6.582], [-5.075, -0.005, -6.577], [-1.681, -0.001, -6.575], [-8.474, 0.004, -6.575], [-5.074, 3.388, -6.579], [-3.382, -0.001, -5.384], [-3.38, 3.388, -5.386], [-6.769, -6.772, -5.372], [-6.768, -3.379, -5.38], [-6.772, 0.001, -5.384], [-3.389, -3.383, -5.391], [-3.382, 1.694, -4.189], [-3.383, 5.076, -4.183], [-6.769, -5.074, -4.185], [-6.769, -1.689, -4.186], [-6.77, 1.696, -4.19], [-3.384, -1.692, -4.189], [-1.692, -1.692, -2.992], [-1.692, 1.692, -2.992], [-8.461, -1.692, -2.992], [-5.077, -5.077, -2.992], [-5.077, -1.692, -2.992], [-5.077, 1.692, -2.992], [-1.692, 0.0, -1.795], [-8.461, -3.384, -1.795], [-8.461, 0.0, -1.795], [-5.077, -3.384, -1.795], [-5.077, 0.0, -1.795], [-5.077, 3.384, -1.795], [-3.384, 3.384, -0.598], [-6.769, -6.769, -0.598], [-6.769, -3.384, -0.598], [-6.769, 0.0, -0.598], [-3.384, -3.384, -0.598], [-3.384, 0.0, -0.598], [-3.384, 5.077, 0.598], [-6.769, -5.077, 0.598], [-6.769, -1.692, 0.598], [-6.769, 1.692, 0.598], [-3.384, -1.692, 0.598], [-3.384, 1.692, 0.598], [-1.692, 1.692, 1.795], [-8.461, -1.692, 1.795], [-8.461, 1.692, 1.795], [-5.077, -1.692, 1.795], [-5.077, 1.692, 1.795], [-1.692, -1.692, 1.795], [-8.461, -3.384, 2.992], [-8.461, 0.0, 2.992], [-5.077, -3.384, 2.992], [-5.077, 0.0, 2.992], [-5.077, 3.384, 2.992], [-1.692, 0.0, 2.992], [-10.15, 0.008, 4.188], [-6.765, -3.381, 4.192], [-6.773, -0.009, 4.19], [-3.384, -3.395, 4.19], [-3.387, -0.007, 4.178], [-3.39, 3.39, 4.183], [-6.765, -5.067, 5.391], [-6.762, -1.693, 5.401], [-6.773, 1.674, 5.387], [-3.392, -1.699, 5.381], [-3.394, 1.687, 5.359], [-3.379, 5.09, 5.384], [-1.716, 1.718, 6.546], [-1.697, -1.679, 6.561], [-5.073, 1.645, 6.565], [-8.459, -1.688, 6.593], [-5.07, -5.073, 6.602], [-5.068, -1.707, 6.607], [-5.076, 3.356, 7.691], [-1.724, 0.058, 7.741], [-8.454, 0.003, 7.802], [-1.717, 3.381, 7.782], [-5.068, -3.39, 7.828], [-5.043, -0.036, 7.833], [-6.81, -6.728, 8.908], [-6.689, 3.401, 8.942], [-3.445, 3.344, 8.931], [-6.748, -0.021, 9.01], [-6.808, -3.399, 8.994], [-3.343, 0.011, 9.075], [-3.793, 5.108, 9.997], [-6.605, 1.713, 10.121], [-6.885, -1.73, 10.168], [-2.975, -1.722, 10.211], [-6.829, -5.115, 10.245], [-3.377, 1.76, 10.296], [-8.862, -2.069, 11.628], [-4.906, -4.747, 11.728], [-5.123, 2.094, 12.075], [-0.374, 0.104, 12.296], [-6.114, -2.291, 12.389], [-3.426, -2.351, 12.838], [-2.205, 2.166, 12.693], [-7.72, -0.169, 13.058], [-4.101, 4.332, 13.423], [-5.133, -0.154, 13.716], [-6.455, -4.589, 13.879], [-6.969, 2.118, 14.258], [-8.207, -2.481, 14.363], [-2.439, -0.135, 14.072], [-4.172, 2.064, 14.901], [-5.351, -2.483, 15.09], [-9.934, -0.304, 15.049], [-7.167, -0.297, 15.699], [-1.562, 1.875, 15.791], [-2.557, -2.504, 15.561], [-3.278, 4.144, 16.471], [-4.322, -0.289, 16.386], [-5.487, -4.871, 16.416], [-6.072, 1.881, 17.008], [-7.319, -2.688, 17.079], [-1.683, -0.458, 17.142], [-9.049, -0.466, 17.801], [-3.397, 1.802, 17.877], [-4.422, -2.711, 17.708], [-5.115, 3.933, 18.489], [-6.341, -0.508, 18.426], [-7.402, -5.066, 18.486], [-7.987, 1.709, 19.029], [-2.372, 4.051, 19.296], [-3.689, -0.532, 19.234]]}, "structure_relaxed_in_r2scan": {"lattice_angstrom": [[-3.384, 6.769, 0.0], [-6.769, -6.769, 0.0], [0.192, 1.928, 35.257]], "species": ["Pt", "Pt", "Pt", "Pt", "Pt", "Nb", "Nb", "Nb", "Pt", "Pt", "Pt", "Pt", "Pt", "Pt", "As", "As", "As", "As", "As", "As", "B", "B", "B", "B", "B", "B", "As", "As", "As", "As", "As", "As", "B", "B", "B", "B", "B", "B", "As", "As", "As", "As", "As", "As", "B", "B", "B", "B", "B", "B", "As", "As", "As", "As", "As", "As", "B", "B", "B", "B", "B", "B", "As", "As", "As", "As", "As", "As", "B", "B", "B", "B", "B", "B", "As", "As", "As", "As", "As", "As", "B", "B", "B", "B", "B", "B", "As", "As", "As", "As", "As", "As", "B", "B", "B", "B", "B", "B", "As", "As", "As", "As", "As", "As", "B", "B", "B", "B", "B", "B", "As", "As", "As", "As", "As", "As", "B", "B", "B", "B", "B", "B", "As", "As", "As", "As", "As", "As", "Pt", "Pt", "Pt", "Pt", "Pt", "Nb", "Nb", "Nb", "Pt", "Pt", "Pt", "Pt", "Pt", "Pt", "Nb", "Nb", "Nb", "Pt", "Pt", "Pt", "Pt", "Pt", "Pt", "Nb", "Nb", "Nb", "Pt", "Pt", "Pt", "Pt", "Pt", "Pt", "Nb", "Nb", "Nb"], "cartesian_positions_angstrom": [[-6.451, -4.86, -15.63], [-4.274, 4.192, -15.512], [-5.534, -0.356, -15.414], [-2.829, -0.252, -14.8], [-7.043, 1.991, -14.775], [-6.597, -2.704, -14.255], [-3.568, 6.5, -14.185], [-4.518, 1.83, -13.921], [-2.365, 4.154, -13.605], [-7.526, -0.417, -13.512], [-5.254, 4.68, -13.067], [-1.844, 1.575, -13.052], [-5.664, -4.892, -13.033], [-4.635, -1.512, -13.047], [-1.735, -0.194, -11.397], [-5.063, 0.258, -11.381], [-1.72, 3.328, -11.364], [-5.064, -3.245, -11.361], [-8.476, 0.153, -11.333], [-5.054, 3.103, -11.301], [-3.419, 6.703, -10.206], [-6.769, -3.304, -10.202], [-3.396, -0.001, -10.164], [-6.767, 0.081, -10.17], [-6.771, 3.344, -10.156], [-3.377, 3.333, -10.136], [-6.777, -5.071, -9.019], [-3.393, -1.702, -8.984], [-6.784, -1.645, -8.982], [-3.392, 5.051, -8.967], [-3.356, 1.665, -8.932], [-6.787, 1.708, -8.915], [-5.087, -1.691, -7.783], [-8.468, -1.681, -7.773], [-1.699, -1.695, -7.776], [-5.104, -5.078, -7.767], [-1.671, 1.69, -7.764], [-5.071, 1.69, -7.753], [-5.095, -3.381, -6.58], [-8.452, -3.379, -6.58], [-5.077, -0.005, -6.573], [-1.684, -0.004, -6.575], [-8.478, 0.001, -6.573], [-5.077, 3.387, -6.572], [-3.382, -0.001, -5.383], [-3.381, 3.388, -5.384], [-6.772, -6.773, -5.372], [-6.773, -3.381, -5.375], [-6.775, -0.0, -5.384], [-3.392, -3.384, -5.386], [-3.384, 1.693, -4.189], [-3.384, 5.075, -4.182], [-6.771, -5.076, -4.184], [-6.771, -1.69, -4.184], [-6.771, 1.693, -4.189], [-3.385, -1.693, -4.188], [-1.692, -1.692, -2.992], [-1.692, 1.692, -2.992], [-8.461, -1.692, -2.992], [-5.077, -5.077, -2.992], [-5.077, -1.692, -2.992], [-5.077, 1.692, -2.992], [-1.692, 0.0, -1.795], [-8.461, -3.384, -1.795], [-8.461, 0.0, -1.795], [-5.077, -3.384, -1.795], [-5.077, 0.0, -1.795], [-5.077, 3.384, -1.795], [-3.384, 3.384, -0.598], [-6.769, -6.769, -0.598], [-6.769, -3.384, -0.598], [-6.769, 0.0, -0.598], [-3.384, -3.384, -0.598], [-3.384, 0.0, -0.598], [-3.384, 5.077, 0.598], [-6.769, -5.077, 0.598], [-6.769, -1.692, 0.598], [-6.769, 1.692, 0.598], [-3.384, -1.692, 0.598], [-3.384, 1.692, 0.598], [-1.692, 1.692, 1.795], [-8.461, -1.692, 1.795], [-8.461, 1.692, 1.795], [-5.077, -1.692, 1.795], [-5.077, 1.692, 1.795], [-1.692, -1.692, 1.795], [-8.461, -3.384, 2.992], [-8.461, 0.0, 2.992], [-5.077, -3.384, 2.992], [-5.077, 0.0, 2.992], [-5.077, 3.384, 2.992], [-1.692, 0.0, 2.992], [-10.15, 0.008, 4.188], [-6.764, -3.382, 4.189], [-6.773, -0.01, 4.188], [-3.383, -3.394, 4.19], [-3.387, -0.008, 4.181], [-3.392, 3.39, 4.183], [-6.768, -5.066, 5.389], [-6.76, -1.698, 5.395], [-6.774, 1.674, 5.384], [-3.389, -1.7, 5.385], [-3.396, 1.689, 5.36], [-3.382, 5.088, 5.382], [-1.718, 1.722, 6.547], [-1.696, -1.675, 6.566], [-5.076, 1.645, 6.564], [-8.454, -1.696, 6.58], [-5.072, -5.074, 6.596], [-5.069, -1.71, 6.607], [-5.08, 3.351, 7.691], [-1.721, 0.066, 7.743], [-8.446, -0.009, 7.771], [-1.723, 3.383, 7.782], [-5.073, -3.395, 7.828], [-5.042, -0.036, 7.83], [-6.786, -6.738, 8.882], [-6.697, 3.402, 8.943], [-3.451, 3.357, 8.936], [-6.755, -0.025, 9.0], [-6.819, -3.418, 9.011], [-3.346, 0.029, 9.082], [-3.787, 5.122, 9.977], [-6.59, 1.706, 10.109], [-6.908, -1.729, 10.174], [-2.983, -1.715, 10.205], [-6.751, -5.163, 10.215], [-3.372, 1.779, 10.302], [-8.906, -2.041, 11.653], [-4.888, -4.682, 11.708], [-5.1, 2.097, 12.061], [-0.626, 0.12, 12.213], [-6.179, -2.267, 12.4], [-3.437, -2.313, 12.878], [-2.266, 2.173, 12.817], [-7.744, -0.11, 13.024], [-4.117, 4.386, 13.486], [-5.161, -0.128, 13.719], [-6.454, -4.596, 13.827], [-6.963, 2.134, 14.228], [-8.179, -2.46, 14.348], [-2.468, -0.159, 14.159], [-4.186, 2.067, 14.92], [-5.326, -2.47, 15.06], [-9.894, -0.261, 14.989], [-7.15, -0.26, 15.671], [-1.567, 1.908, 15.77], [-2.561, -2.526, 15.601], [-3.261, 4.171, 16.41], [-4.286, -0.294, 16.359], [-5.474, -4.858, 16.381], [-6.099, 1.871, 17.029], [-7.279, -2.676, 17.048], [-1.648, -0.448, 17.102], [-8.985, -0.459, 17.726], [-3.39, 1.821, 17.836], [-4.395, -2.712, 17.683], [-5.074, 3.962, 18.469], [-6.269, -0.534, 18.36], [-7.389, -5.05, 18.414], [-8.001, 1.649, 19.041], [-2.31, 4.05, 19.222], [-3.617, -0.554, 19.236]]}}, {"contact_face": "(112)", "contact_strains_percent": [3.3, -5.7], "area_angstrom2": 68.7, "formula": "As61B54Nb15Pt34", "electron_barrier_eV": 1.43, "hole_barrier_eV": 0.34, "interface_energy_J_per_m2": 1.32, "k_mesh": [4, 4, 1], "largest_force_eV_per_angstrom": 0.098, "relaxation_settled": true, "thickest_mixed_layer_angstrom": 0.0, "contact_atoms": 49, "contact_atoms_over_3.6_angstrom_from_the_semiconductors": 31, "structure_from_the_learned_potential": {"lattice_angstrom": [[3.384, 6.769, 0.0], [-6.769, 6.769, 0.0], [-3.142, 1.637, 35.483]], "species": ["Pt", "Pt", "Pt", "Pt", "Pt", "Pt", "Nb", "Nb", "Pt", "Pt", "Nb", "Pt", "Pt", "Pt", "As", "As", "As", "As", "As", "As", "B", "B", "B", "B", "B", "B", "As", "As", "As", "As", "As", "As", "B", "B", "B", "B", "B", "B", "As", "As", "As", "As", "As", "As", "B", "B", "B", "B", "B", "B", "As", "As", "As", "As", "As", "As", "B", "B", "B", "B", "B", "B", "As", "As", "As", "As", "As", "As", "B", "B", "B", "B", "B", "B", "As", "As", "As", "As", "As", "As", "B", "B", "B", "B", "B", "B", "As", "As", "As", "As", "As", "As", "B", "B", "B", "B", "B", "B", "As", "As", "As", "As", "As", "As", "B", "B", "B", "B", "B", "B", "As", "As", "As", "As", "As", "As", "B", "B", "B", "B", "B", "B", "As", "As", "As", "As", "As", "As", "As", "Pt", "Pt", "Pt", "Nb", "Pt", "Pt", "Nb", "Nb", "Pt", "Pt", "Pt", "Pt", "Pt", "Pt", "Nb", "Nb", "Nb", "Pt", "Pt", "Pt", "Pt", "Pt", "Pt", "Nb", "Nb", "Nb", "Pt", "Pt", "Pt", "Pt", "Pt", "Pt", "Nb", "Nb", "Nb"], "cartesian_positions_angstrom": [[-3.186, 7.005, -13.219], [-4.3, 11.4, -13.183], [-2.123, 2.382, -13.032], [-1.435, 5.096, -12.404], [-2.261, 9.62, -12.487], [3.01, 7.263, -12.375], [-5.279, 5.528, -11.772], [-0.695, 7.694, -11.603], [-4.88, 8.358, -11.338], [0.983, 5.615, -11.174], [-0.221, 3.068, -11.144], [-3.255, 3.519, -10.827], [-3.0, 6.578, -10.529], [-3.668, 10.623, -10.506], [-0.008, 8.456, -9.117], [-3.388, 8.551, -9.048], [0.028, 4.79, -9.025], [-0.025, 1.472, -8.972], [-3.372, 4.965, -8.871], [-3.368, 12.29, -8.86], [-1.671, 8.51, -7.848], [1.644, 8.41, -7.806], [-5.073, 8.436, -7.791], [-1.649, 5.042, -7.782], [1.667, 5.093, -7.757], [-5.071, 5.135, -7.71], [-1.679, 6.784, -6.632], [-5.056, 10.143, -6.601], [-1.71, 10.162, -6.593], [-1.679, 3.347, -6.595], [1.626, 6.769, -6.556], [-5.036, 6.802, -6.53], [-0.014, 0.005, -5.387], [0.009, 3.371, -5.395], [-0.03, 6.78, -5.367], [-3.384, 3.387, -5.396], [-3.352, 6.782, -5.375], [-3.383, 10.144, -5.38], [0.0, 1.692, -4.187], [-0.008, 5.073, -4.194], [-0.007, 8.47, -4.185], [-3.376, 5.079, -4.194], [-3.375, 8.466, -4.179], [-3.386, 11.844, -4.193], [-5.077, 5.077, -2.992], [-5.077, 8.461, -2.992], [1.692, 5.077, -2.992], [-1.692, 1.692, -2.992], [-1.692, 5.077, -2.992], [-1.692, 8.461, -2.992], [-5.077, 6.769, -1.795], [-5.077, 10.154, -1.795], [1.692, 6.769, -1.795], [-1.692, 3.384, -1.795], [-1.692, 6.769, -1.795], [-1.692, 10.154, -1.795], [-3.384, 3.384, -0.598], [-3.384, 6.769, -0.598], [-3.384, 10.154, -0.598], [0.0, 0.0, -0.598], [0.0, 3.384, -0.598], [0.0, 6.769, -0.598], [-3.384, 5.077, 0.598], [-3.384, 8.461, 0.598], [-3.384, 11.846, 0.598], [0.0, 1.692, 0.598], [0.0, 5.077, 0.598], [0.0, 8.461, 0.598], [-1.692, 1.692, 1.795], [-1.692, 5.077, 1.795], [-1.692, 8.461, 1.795], [-5.077, 5.077, 1.795], [-5.077, 8.461, 1.795], [1.692, 5.077, 1.795], [-1.692, 3.384, 2.992], [-1.692, 6.769, 2.992], [-1.692, 10.154, 2.992], [-5.077, 6.769, 2.992], [-5.077, 10.154, 2.992], [1.692, 6.769, 2.992], [0.001, -0.004, 4.19], [-0.002, 3.382, 4.186], [-0.0, 6.766, 4.188], [-3.384, 3.384, 4.185], [-3.386, 6.768, 4.189], [-3.385, 10.154, 4.187], [0.002, 1.691, 5.381], [-0.0, 5.073, 5.385], [0.002, 8.462, 5.378], [-3.388, 5.074, 5.383], [-3.389, 8.464, 5.382], [-3.383, 11.842, 5.389], [-1.692, 8.472, 6.566], [1.697, 8.448, 6.575], [-1.699, 5.072, 6.577], [1.692, 5.062, 6.584], [-5.083, 8.465, 6.584], [-5.074, 5.079, 6.59], [-1.7, 6.785, 7.749], [-1.686, 3.368, 7.766], [1.698, 6.75, 7.773], [-1.694, 10.152, 7.786], [-5.084, 6.782, 7.782], [-5.078, 10.147, 7.8], [-0.015, 6.745, 8.928], [-3.379, 6.829, 8.955], [0.015, 10.135, 8.96], [-0.016, 3.366, 8.99], [-3.387, 13.507, 8.993], [-3.381, 10.163, 9.003], [-3.356, 5.125, 10.069], [0.002, 8.396, 10.143], [-0.032, 5.084, 10.161], [-0.019, 1.653, 10.184], [-3.376, 11.827, 10.232], [-3.375, 8.507, 10.244], [-4.957, 5.089, 11.309], [-1.742, 5.124, 11.331], [1.67, 8.385, 11.362], [1.624, 5.085, 11.379], [-5.128, 8.448, 11.408], [-1.625, 8.439, 11.428], [-1.977, 3.358, 12.397], [-1.125, 10.197, 12.492], [-4.895, 6.741, 12.562], [1.333, 3.399, 12.547], [-1.767, 6.774, 12.682], [1.663, 6.711, 12.68], [-3.337, 10.432, 13.84], [-3.236, 12.897, 14.171], [-0.485, 3.708, 14.235], [-0.035, 6.67, 14.463], [-3.369, 6.876, 14.778], [-1.081, 11.067, 14.912], [-5.578, 8.401, 15.063], [0.75, 9.152, 15.39], [1.631, 4.547, 15.584], [-3.254, 9.423, 16.057], [-2.087, 5.034, 16.102], [2.182, 7.133, 16.248], [-1.34, 7.706, 16.69], [-0.384, 3.061, 16.92], [-2.561, 12.16, 16.915], [-0.746, 10.302, 17.548], [-5.258, 7.971, 17.528], [0.22, 5.762, 17.586], [-4.719, 10.658, 18.17], [0.917, 8.402, 18.268], [-3.509, 6.187, 18.174], [-1.768, 4.312, 18.962], [-2.802, 8.862, 18.814], [2.808, 6.575, 18.962], [-2.17, 11.5, 19.61], [0.036, 2.452, 19.593], [-1.117, 6.974, 19.606], [0.66, 5.071, 20.262], [-0.469, 9.606, 20.324], [-4.911, 7.394, 20.246], [-3.153, 5.519, 21.05], [-4.167, 10.055, 20.917], [1.409, 7.768, 21.043], [-3.52, 12.714, 21.689], [-1.451, 3.69, 21.663], [-2.488, 8.165, 21.674]]}, "structure_relaxed_in_r2scan": {"lattice_angstrom": [[3.384, 6.769, 0.0], [-6.769, 6.769, 0.0], [-3.15, 1.666, 35.434]], "species": ["Pt", "Pt", "Pt", "Pt", "Pt", "Pt", "Nb", "Nb", "Pt", "Pt", "Nb", "Pt", "Pt", "Pt", "As", "As", "As", "As", "As", "As", "B", "B", "B", "B", "B", "B", "As", "As", "As", "As", "As", "As", "B", "B", "B", "B", "B", "B", "As", "As", "As", "As", "As", "As", "B", "B", "B", "B", "B", "B", "As", "As", "As", "As", "As", "As", "B", "B", "B", "B", "B", "B", "As", "As", "As", "As", "As", "As", "B", "B", "B", "B", "B", "B", "As", "As", "As", "As", "As", "As", "B", "B", "B", "B", "B", "B", "As", "As", "As", "As", "As", "As", "B", "B", "B", "B", "B", "B", "As", "As", "As", "As", "As", "As", "B", "B", "B", "B", "B", "B", "As", "As", "As", "As", "As", "As", "B", "B", "B", "B", "B", "B", "As", "As", "As", "As", "As", "As", "As", "Pt", "Pt", "Pt", "Nb", "Pt", "Pt", "Nb", "Nb", "Pt", "Pt", "Pt", "Pt", "Pt", "Pt", "Nb", "Nb", "Nb", "Pt", "Pt", "Pt", "Pt", "Pt", "Pt", "Nb", "Nb", "Nb", "Pt", "Pt", "Pt", "Pt", "Pt", "Pt", "Nb", "Nb", "Nb"], "cartesian_positions_angstrom": [[-3.196, 6.972, -13.202], [-4.266, 11.401, -13.203], [-2.107, 2.37, -13.004], [-1.446, 5.078, -12.401], [-2.313, 9.608, -12.47], [3.036, 7.251, -12.389], [-5.319, 5.523, -11.731], [-0.712, 7.708, -11.634], [-4.842, 8.341, -11.356], [1.019, 5.59, -11.192], [-0.159, 3.064, -11.15], [-3.217, 3.528, -10.815], [-2.979, 6.576, -10.497], [-3.742, 10.585, -10.466], [-0.029, 8.444, -9.103], [-3.408, 8.538, -9.016], [0.031, 4.823, -9.032], [-0.036, 1.441, -8.959], [-3.381, 4.942, -8.846], [-3.339, 12.286, -8.856], [-1.685, 8.51, -7.846], [1.642, 8.411, -7.812], [-5.087, 8.434, -7.781], [-1.642, 5.052, -7.789], [1.679, 5.1, -7.768], [-5.071, 5.13, -7.698], [-1.684, 6.786, -6.623], [-5.061, 10.147, -6.599], [-1.712, 10.163, -6.579], [-1.672, 3.348, -6.599], [1.627, 6.77, -6.555], [-5.038, 6.798, -6.518], [-0.015, 0.005, -5.385], [0.01, 3.374, -5.395], [-0.03, 6.778, -5.368], [-3.381, 3.387, -5.4], [-3.352, 6.784, -5.367], [-3.388, 10.145, -5.375], [0.0, 1.692, -4.187], [-0.009, 5.072, -4.192], [-0.007, 8.469, -4.186], [-3.375, 5.077, -4.192], [-3.374, 8.465, -4.175], [-3.39, 11.846, -4.19], [-5.077, 5.077, -2.992], [-5.077, 8.461, -2.992], [1.692, 5.077, -2.992], [-1.692, 1.692, -2.992], [-1.692, 5.077, -2.992], [-1.692, 8.461, -2.992], [-5.077, 6.769, -1.795], [-5.077, 10.154, -1.795], [1.692, 6.769, -1.795], [-1.692, 3.384, -1.795], [-1.692, 6.769, -1.795], [-1.692, 10.154, -1.795], [-3.384, 3.384, -0.598], [-3.384, 6.769, -0.598], [-3.384, 10.154, -0.598], [0.0, 0.0, -0.598], [0.0, 3.384, -0.598], [0.0, 6.769, -0.598], [-3.384, 5.077, 0.598], [-3.384, 8.461, 0.598], [-3.384, 11.846, 0.598], [0.0, 1.692, 0.598], [0.0, 5.077, 0.598], [0.0, 8.461, 0.598], [-1.692, 1.692, 1.795], [-1.692, 5.077, 1.795], [-1.692, 8.461, 1.795], [-5.077, 5.077, 1.795], [-5.077, 8.461, 1.795], [1.692, 5.077, 1.795], [-1.692, 3.384, 2.992], [-1.692, 6.769, 2.992], [-1.692, 10.154, 2.992], [-5.077, 6.769, 2.992], [-5.077, 10.154, 2.992], [1.692, 6.769, 2.992], [0.002, -0.003, 4.189], [-0.001, 3.384, 4.186], [0.001, 6.766, 4.187], [-3.383, 3.383, 4.184], [-3.385, 6.768, 4.188], [-3.384, 10.153, 4.187], [0.003, 1.692, 5.38], [0.001, 5.072, 5.385], [0.005, 8.461, 5.378], [-3.385, 5.072, 5.381], [-3.386, 8.463, 5.384], [-3.38, 11.841, 5.389], [-1.687, 8.469, 6.568], [1.699, 8.447, 6.574], [-1.697, 5.071, 6.575], [1.696, 5.063, 6.583], [-5.081, 8.465, 6.583], [-5.068, 5.077, 6.587], [-1.695, 6.78, 7.749], [-1.686, 3.367, 7.765], [1.699, 6.749, 7.773], [-1.685, 10.15, 7.783], [-5.076, 6.779, 7.779], [-5.073, 10.147, 7.797], [-0.012, 6.742, 8.934], [-3.371, 6.823, 8.955], [0.021, 10.136, 8.963], [-0.012, 3.367, 8.98], [-3.38, 13.506, 8.983], [-3.371, 10.156, 8.998], [-3.352, 5.123, 10.078], [0.007, 8.394, 10.145], [-0.029, 5.079, 10.16], [-0.011, 1.655, 10.165], [-3.369, 11.822, 10.22], [-3.361, 8.498, 10.236], [-4.962, 5.084, 11.312], [-1.732, 5.115, 11.35], [1.687, 8.382, 11.352], [1.636, 5.073, 11.371], [-5.109, 8.438, 11.387], [-1.622, 8.443, 11.444], [-1.979, 3.349, 12.397], [-1.119, 10.195, 12.507], [-4.925, 6.737, 12.54], [1.357, 3.381, 12.536], [-1.736, 6.777, 12.704], [1.685, 6.71, 12.64], [-3.369, 10.414, 13.861], [-3.235, 12.938, 14.168], [-0.506, 3.753, 14.248], [0.013, 6.727, 14.456], [-3.461, 6.865, 14.817], [-1.144, 11.089, 14.926], [-5.612, 8.448, 15.068], [0.754, 9.151, 15.474], [1.665, 4.55, 15.594], [-3.256, 9.403, 16.084], [-2.13, 5.035, 16.108], [2.198, 7.144, 16.244], [-1.351, 7.68, 16.702], [-0.394, 3.089, 16.938], [-2.595, 12.152, 16.938], [-0.765, 10.308, 17.546], [-5.259, 7.966, 17.513], [0.227, 5.751, 17.544], [-4.726, 10.642, 18.18], [0.928, 8.414, 18.236], [-3.532, 6.197, 18.177], [-1.77, 4.323, 18.939], [-2.81, 8.868, 18.835], [2.79, 6.571, 18.974], [-2.203, 11.496, 19.633], [0.033, 2.445, 19.578], [-1.105, 6.982, 19.552], [0.661, 5.069, 20.218], [-0.475, 9.617, 20.276], [-4.926, 7.396, 20.242], [-3.141, 5.52, 21.027], [-4.189, 10.056, 20.957], [1.417, 7.801, 20.987], [-3.548, 12.743, 21.712], [-1.47, 3.707, 21.63], [-2.498, 8.176, 21.659]]}}], "notes_on_the_results": {"notes": ["in cells 1, 2, 3 and 4 the two interfaces together are rich in the semiconductor's anions, as the search could choose among a face's endings and add atoms; a real contact with fewer to draw on could have another barrier", "the search could add or remove atoms at the chemical potentials given, as if from a reservoir, and the interface energy includes what that gained; had the two crystals been their only source, with pure elements left over, the same cells would give 1.44 J/m², or less if those elements reacted in turn"]}, "run_times": ["structure search with the learned potential PET-MAD, 4 runs (162 to 169 atoms): 1,169 to 1,291 s each on 16 vCPUs (AMD EPYC).", "r²SCAN relaxation in our DFT code, 4 runs (162 to 169 atoms): 153 to 241 s each on 16 vCPUs (AMD EPYC).", "r²SCAN single point in our DFT code (169 atoms): 1,476 s on 16 vCPUs (AMD EPYC).", "r²SCAN single point in our DFT code, 3 runs (162 to 164 atoms): 321 to 728 s each on 16 vCPUs (AMD EPYC, Intel Xeon)."]}